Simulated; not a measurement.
{"formula": "(NO)(IF5)(NO3)", "space_group": "P-1", "property": "band gap", "method": {"name": "HSE06, without phonons or spin–orbit coupling, but for the values that name the coupling", "program": "dft", "known_error": ""}, "notes": ["The change that spin–orbit coupling makes to the gap is from HSE06 made self-consistent with it.", "Coordinates of k are in the reciprocal axes of the conventional cell."], "structure": {"cell": {"a": 4.683, "b": 7.639, "c": 9.521, "alpha": 110.79, "beta": 97.34, "gamma": 89.83}, "sites": [["N", "2i", 0.0857, 0.3718, 0.3195], ["N", "2i", 0.3919, 0.7167, 0.5196], ["I", "2i", 0.4617, 0.821, 0.2081], ["O", "2i", 0.0366, 0.3312, 0.1973], ["O", "2i", 0.1971, 0.6745, 0.4066], ["O", "2i", 0.3826, 0.6434, 0.6175], ["O", "2i", 0.4099, 0.1693, 0.4683], ["F", "2i", 0.1573, 0.6505, 0.088], ["F", "2i", 0.1712, 0.0386, 0.7276], ["F", "2i", 0.3085, 1.0028, 0.1264], ["F", "2i", 0.343, 0.3924, 0.7776], ["F", "2i", 0.3944, 0.2573, 0.9745]], "relaxed_in": "r²SCAN+rVV10", "starting_structure": "a calculated one from the Materials Project"}, "values": {"band_gap_eV": 3.26, "gap_type": "indirect", "valence_top_at": "Γ", "conduction_bottom_at": "zone-boundary point k = (0.5, −0.5, 0)", "least_direct_gap_eV": 3.29, "least_direct_gap_at": "zone-boundary point k = (0.5, 0, −0.5)", "band_gap_with_spin_orbit_eV": 3.25, "gap_type_with_spin_orbit": "indirect, but nearly direct", "least_direct_gap_with_spin_orbit_eV": 3.28}, "ground_state": {"method": "r²SCAN+rVV10", "program": "dft", "energy_above_hull_meV_per_atom": 27, "band_gap_eV": 2.0, "band_gap_with_spin_orbit_eV": 1.99, "magnetic_order": "none"}, "run_times": {"this_property": ["HSE06 single point with band energies, 2 runs (24 atoms): 16 s (16 k-points, bands at 2 k-points) and 25 s (30 k-points, bands at 6 k-points) on 16 vCPUs (AMD EPYC).", "HSE06+SOC single point with band energies (24 atoms, 16 k-points, bands at 2 k-points): 77 s on 32 vCPUs (AMD EPYC).", "Together these used 52 vCPU-minutes."]}}